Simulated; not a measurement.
{"formula": "Mg2InTaO6", "space_group": "R3", "property": "spontaneous polarisation and its reversal", "method": {"name": "r²SCAN, by the Berry phase along a path from a relaxed non-polar structure, at 0 K", "program": "The DFT code, with our own scripts for that structure, the path, the branch and the barrier", "known_error": "In our tests on 22 ferroelectric phases, the polarisation at 0 K was typically 28% from the one measured at finite temperature and usually too high, by half or more in all five with barriers under 5 meV per atom. At worst it was 6.6 times the measured one in SrBi₂Ta₂O₉ and 3.5 times in Sn₂P₂S₆, or 1.9 and 2.3 times other published values, which we took up only after seeing those misses. No measurement tests the barrier or the field."}, "notes": ["The polarisation is the change from the reference, a non-polar structure halfway to the reversed crystal, on the one branch that the Berry phase follows over 7 points of a path from there to the crystal, which are interpolated and not relaxed. It is the charge that this route carries, and one that moves other atoms, or turns whole molecules, can give another size or the opposite sign.", "The reference was relaxed with its symmetry held, and is given with its own axes, origin and order of sites.", "The shifts of the crystal's sites run from the reference to the crystal, and are measured from the mean of the O atoms.", "The ideal field comes from the path's steepest slope of the energy against the polarisation, with the whole crystal turning over at once. Real crystals switch at far lower fields, by moving the walls between domains, if they don't break down first.", "Of four far references that were found, DFT was given only the two that a learned potential, PET-OMat, chose after relaxing each itself. No value here is the potential's.", "References were sought only in the crystal's primitive cell. An antipolar order that needs a larger cell wasn't tried, and could lie far lower, even below the crystal.", "The values leave out spin–orbit coupling.", "The remaining notes are on the crystal's structure and ground state.", "In a wide-gap oxide of Ti, V, Nb, Ta, Mo or W, the gap in r²SCAN is typically 0 to 15% below the measured edge of absorption, by our tests."], "caution": "Some of these results are doubtful; see the notes after them.", "structure": {"cell": {"a": 5.241, "c": 14.131}, "sites": [["Mg", "3a", 0, 0, 0], ["Mg", "3a", 0, 0, 0.5003], ["In", "3a", 0, 0, 0.2135], ["Ta", "3a", 0, 0, 0.7071], ["O", "9b", 0.009, 0.7143, 0.6087], ["O", "9b", 0.0275, 0.3421, 0.7699]], "relaxed_in": "r²SCAN", "starting_structure": "a calculated one, made by putting other elements into a structure from the Materials Project or the Crystallography Open Database and relaxing it with the learned potential PET-OMat"}, "values": {"spontaneous_polarisation_μC_per_cm2": 82.5, "switching_barrier_upper_bound_meV_per_atom": 86.4, "polar_well_depth_upper_bound_meV_per_atom": 49.3, "ideal_switching_field_upper_bound_MV_per_cm": 56.5, "its_components_along_the_axes_μC_per_cm2": {"c": 82.5}, "quanta_between_branches_μC_per_cm2": {"c": 202}, "shifts_along_the_polarisation_Å": {"Mg1": 1.49, "Mg2": 0.23, "In": 0.34, "Ta": 0.25, "O1": 0.09, "O2": -0.09}, "reference_band_gap_eV": 4.41, "reference_energy_above_the_crystal_meV_per_atom": 49.3, "reference_structure": {"space_group": "R-3", "cell": {"a": 5.325, "c": 14.102}, "sites": [["Mg", "6c", 0, 0, 0.2948], ["In", "3a", 0, 0, 0], ["Ta", "3b", 0, 0, 0.5], ["O", "18f", 0.0079, 0.2983, 0.5872]]}}, "ground_state": {"method": "r²SCAN", "program": "dft", "energy_above_hull_meV_per_atom": 21, "magnetic_order": "none"}, "notes_on_the_results": {"notes": ["The path has a hump, 50% of the way from the crystal to the reference. It may be far smaller or absent on a better path, and another route could be easier. Without the hump, the barrier would be the reference's own height.", "The path has a gap at every point that was calculated.", "Another reference, in space group R32, lies 297 meV per atom above the crystal. Its unrelaxed path's barrier is 297 meV per atom. By that route the polarisation would be 120 μC/cm² along −c, since other atoms end in other places, and so more or less charge is carried across the crystal.", "The search went on to far references, which take a large shear, or a shift of over 1.2 Å for some atom or 0.56 Å as a root mean square. Their paths' values are printed only for comparison, since a real crystal may well not switch by so long a route.", "A far one, in space group R32, lies 307 meV per atom above the crystal. Its unrelaxed path's barrier is 523 meV per atom, and it carries 82.5 μC/cm².", "A far one, in space group C2/m, lies 355 meV per atom above the crystal. Its unrelaxed path's barrier is 788 meV per atom, and it carries 15.1 μC/cm²."]}, "run_times": {"this_property": ["r²SCAN relaxation, 5 runs (10 atoms): from 8 s (108 k-points, 2 steps) to 22 s (108 k-points, 12 steps) on 4 vCPUs (AMD EPYC), summing to 66 s.", "r²SCAN relaxation, 3 runs (10 atoms): from 10 s (96 k-points, 4 steps) to 13 s (100 k-points, 12 steps) on 16 vCPUs (AMD EPYC), summing to 33 s.", "r²SCAN single point, 3 runs (10 atoms): from 11 s (7×7×7 k-mesh) to 11 s (432 k-points) on 4 vCPUs (AMD EPYC), summing to 33 s.", "r²SCAN single point with band energies, 8 runs (10 atoms): from 6 s (98 k-points, bands at 25 k-points) to 12 s (108 k-points, bands at 66 k-points) on 4 vCPUs (AMD EPYC), summing to 71 s.", "r²SCAN single point with band energies (10 atoms, 96 k-points, bands at 259 k-points): 11 s on 16 vCPUs (AMD EPYC).", "r²SCAN single point with Berry-phase polarisation, 32 runs (10 atoms): from 7 s to 16 s (both of those: 5×5×5 k-mesh) on 4 vCPUs (AMD EPYC), summing to 6.0 min.", "The learned potential PET-OMat, screening of polarisation-switching paths (10 atoms, 4 paths): 20 s on 4 vCPUs (Intel Xeon).", "Together these used 48 vCPU-minutes."]}}